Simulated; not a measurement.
{"formula": "Li2CaNpF8", "space_group": "C2", "property": "relaxed structure and formation energy", "method": {"name": "r²SCAN+U (U = 1 eV on Np)", "program": "dft", "known_error": "On 18 oxides and halides of Np and Pu in our tests, each left out of the fit of its elements' energies, it missed measured formation enthalpies by 0.04 eV per atom on average, but, partly against estimated enthalpies, it put some halides 0.05 to 0.27 too low."}, "notes": ["A learned potential took the relaxation's first steps, and DFT finished it. No distortion of lower symmetry was looked for, except any that an order of spins or orbitals brings, so the crystal may be unstable against one.", "The values with spin–orbit coupling rest on a further run, with no atom moved and the spins started along c. All the others leave it out.", "The hull is built from a list of measured and predicted phases of these elements, in the same method. Most of those were relaxed by a learned potential and then loosely by DFT, which in a few left the potential's cell as it was.", "The energies of the metals with a U, and of O₂, F₂ and Cl₂, each have a shift that is fitted to measured formation enthalpies.", "In our tests on halides, partly against estimated enthalpies, the method favoured trivalent Np too much, by up to 0.25 eV per atom, which bears on the energy above the hull.", "A label such as Li1 counts that element's sites, in the structure's order.", "The formation energy is relative to bcc Li, fcc Ca, Np's fitted energy and F₂'s fitted energy.", "Our list of phases has no other structure of this formula, so none was compared.", "The moments on neptunium are the spins alone, without the orbital moment, which opposes the spin and is usually as large or larger. The real moments on neptunium, and their order, may be quite different, or they may vanish.", "Neptunium has no stable isotope, so this crystal is radioactive.", "The formation energy isn't corrected for spin–orbit coupling.", "In our tests on NpO₂ and PuO₂, the gap in r²SCAN+U was 0.9 to 1.4 eV too narrow (against the measured gaps in McCleskey et al., J. Appl. Phys. 113, 013515, 2013).", "With spin–orbit coupling a gap in r²SCAN+U is usually too narrow, so it needn't be nearer the real one than the gap without.", "r²SCAN+U can choose the wrong magnetic order, or give one to a crystal that really has none."], "caution": "Some of these results are doubtful; see the notes after them.", "values": {"formation_energy_eV_per_atom": -3.799, "energy_above_hull_meV_per_atom": 0, "band_gap_eV": 2.53, "gap_is_direct": true, "least_direct_gap_eV": 2.53, "density_g_per_cm3": 4.97, "volume_Å3_per_atom": 12.33, "magnetic_order": "ferromagnetic", "kind_of_order_is_decided_in_this_method": false, "net_moment_μB_per_formula_unit": 3.0, "band_gap_with_spin_orbit_eV": 2.38, "dimensions_of_bonding": 3, "is_polar": true, "nearest_neighbours_Å": {"Li–F": 1.89, "Np–F": 2.24, "Ca–F": 2.32}, "neighbours": {"Li1 and Li2": "4 F at 1.89 to 1.91 Å [LiF₄ tetrahedron, angles 101 to 130°]", "Ca": "8 F at 2.32 to 2.38 Å [CaF₈ triangular dodecahedron]", "Np": "8 F (2 at 2.24, 4 at 2.27 and 2 at 2.32 Å) [NpF₈ triangular dodecahedron]", "F1, F2, F3 and F4": "1 Li at 1.89 to 1.91 Å, 1 Np at 2.24 to 2.32 Å and 1 Ca at 2.32 to 2.38 Å"}, "shortest_distances_of_other_pairs_Å": {"Li–Li": 3.63, "Li–Ca": 3.64, "Li–Np": 3.65, "Ca–Np": 3.76}, "lowest_mixture_of_other_formulas": [{"formula": "CaNpF6", "space_group": "Pmn2_1", "share_of_atoms": 0.667, "formation_energy_eV_per_atom": -4.101, "structure_is_from": "our own calculations"}, {"formula": "LiF", "space_group": "Fm-3m", "share_of_atoms": 0.333, "formation_energy_eV_per_atom": -3.182, "structure_is_from": "the Materials Project"}], "energy_above_that_mixture_meV_per_atom": -4}, "structure": {"cell": {"a": 7.287, "b": 10.956, "c": 5.158, "beta": 134.06}, "sites": [["Li", "2a", 0, 0, 0], ["Li", "2b", 0, 0.2338, 0.5], ["Ca", "2a", 0, 0.4923, 0], ["Np", "2b", 0, 0.7459, 0.5], ["F", "4c", 0.153, 0.9067, 0.8794], ["F", "4c", 0.1616, 0.3189, 0.3847], ["F", "4c", 0.2236, 0.5785, 0.5612], ["F", "4c", 0.2242, 0.6609, 0.0515]], "relaxed_in": "r²SCAN+U (U = 1 eV on Np)", "before_relaxation": {"source": "a calculated one from the Alexandria database", "space_group": "C2", "cell": {"a": 7.42, "b": 11.055, "c": 5.249, "beta": 134.24}, "sites": [["Li", "2a", 0, 0, 0], ["Li", "2b", 0, 0.2346, 0.5], ["Ca", "2a", 0, 0.4932, 0], ["Np", "2b", 0, 0.7463, 0.5], ["F", "4c", 0.1547, 0.9059, 0.8783], ["F", "4c", 0.1676, 0.3191, 0.3895], ["F", "4c", 0.2211, 0.5796, 0.5575], ["F", "4c", 0.2234, 0.6608, 0.0456]]}}, "notes_on_the_results": {"notes": ["The lowest orders that were compared lie within 1 meV per magnetic atom of each other, so in this method the crystal would order only below about 10 K, if at all, unless other pairs of spins couple more strongly.", "Through its 4 F, each Li shares corners with 4 Ca and 4 Np. Through its 8 F, Ca shares edges with 4 Np, and corners with 8 Li. Through its 8 F, Np shares edges with 4 Ca, and corners with 8 Li.", "The relaxed crystal is itself among the listed phases, one from Alexandria.", "The magnetic order is undecided, since the lowest states are too close to rank with confidence.", "Occupations of the f shells' natural orbitals, out of 1 for each spin, with U = 1 eV on Np: Np, majority 1.00, 0.99 × 2, 0.10, 0.07, 0.06, 0.05 and minority 0.08, 0.05 × 2, 0.04 × 3, 0.03. These 5f orbitals are found without spin–orbit coupling, which would mix them, so the real states are combinations of them.", "The electrons with a U may settle in several states, and this is the lowest that a search found in this cell. An order of f orbitals can distort a crystal far more here than it really does.", "The band gap is direct, at the zone-boundary point k = (1, 0, −0.5). Both edges of the gap belong to the majority spin. The conduction bands are as low at the zone-boundary point k = (0.5, 0.5, 0), to within 0.01 eV. Here k is in the reciprocal axes of the conventional cell."]}, "run_times": {"relaxation_and_ground_state": ["The learned potential PET-OMat, first guess at the structure, which DFT may not use (12 atoms): 11 s on 4 vCPUs (AMD EPYC).", "r²SCAN+U single point, 12 runs: from 21 s (12 atoms, 75 k-points, light settings) to 2.8 min (24 atoms, 36 k-points, spin-polarised, light settings) on 4 vCPUs, summing to 9.8 min.", "r²SCAN+U single point, 5 runs (24 atoms, spin-polarised): from 21 s (45 k-points, light settings) to 93 s (128 k-points) on 16 vCPUs, summing to 3.5 min.", "r²SCAN+U search for the lowest filling of the orbitals, 2 runs (12 atoms, 16 k-points, spin-polarised, light settings): 27 s to 4.0 min each on 4 vCPUs (Intel Xeon).", "r²SCAN+U relaxation, 3 runs (12 atoms, spin-polarised): from 68 s (256 k-points, 2 steps) to 2.9 min (75 k-points, 15 steps) on 16 vCPUs, summing to 5.6 min.", "r²SCAN+U single point with band energies, 2 runs (12 atoms, 256 k-points, spin-polarised): 26 s (bands at 65 k-points) and 42 s (bands at 136 k-points) on 16 vCPUs (AMD EPYC).", "r²SCAN+U single point with band energies (12 atoms, 45 k-points, bands at 17 k-points, spin-polarised): 45 s on 4 vCPUs (Intel Xeon).", "r²SCAN+U+SOC single point with band energies, 2 runs (12 atoms, 45 k-points): 49 s (bands at 17 k-points) and 5.5 min (with a search for the band edges over many further k-points) on 16 vCPUs.", "Together these used 5.4 vCPU-hours."]}}